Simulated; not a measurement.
{"material": "amorphous SiO₂/largely crystalline HfO₂ with an oxide layer of 75% Sc and 25% Mo", "family": "dipole layers between amorphous silica and largely crystalline hafnia", "design": {"dopant": "Sc", "codopant": "Mo", "share": 25}, "added_cations_1e14_per_cm2": {"Mo": 1.81, "Sc": 5.44}, "method": "Learned potentials made this structure. NEP89 quenched the two films, and PET-MAD relaxed them, and then, with every mass set to 25 u, melted the middle of the stack at 5000 K, held it at 3200 K for 4.5 ps, cooled it to 1400 K in 9 ps and then to 100 K, and relaxed it. r²SCAN at 500 eV (PAW, Γ point, dipole correction) then relaxed it for up to 12 steps, towards 0.12 eV/Å. Atoms tagged 0 stayed where the potentials put them, and those tagged 2 moved as one body. The undoped stacks' and crystalline oxides' values were calculated beforehand in the DFT code, with the same PAW files. A threshold shift is the vacuum step of a blank, which is the same stack with a layer of HfO₂, less this stack's.", "check_against_measurements": "This method missed its check: for six elements, differences between mean shifts were 0.32 V off, where 0.25 was allowed and predicting no change gives 0.44. That supports a large change's direction, and not its size. The other quantities are unchecked. No measured shift was compared for Mo. Measured with Sc alone, in other stacks: −0.05 V for a whole film of its oxide, with fixed charge taken out (Adachi et al., ECS Transactions 11(4), 157, 2007).", "limits": "There is no silicon channel, gate metal or fixed charge, and the layer was put at the interface by hand. The potentials have no explicit long-range electrostatics. PET-MAD's energies favour large dipoles more than r²SCAN's do, so it probably exaggerates differences between layers. The slab's free faces can set its gap. The melt's height is fixed by an assumed volume for each oxide, which the added thickness mostly repeats.", "note": "This is one small glass. Its step scatters from glass to glass by 0.6 to 1.2 V, depending on the layer, so only the mean of many is a prediction. A state's shares are as the DFT code divides it among the atoms, and another division would give other shares.", "zero_of_the_shifts": "The blank only adds HfO₂ to HfO₂, which should shift nothing, yet its vacuum step lies 0.26 ± 0.05 V from that of the stack with no layer, for an unknown cause. So the zero of these shifts is unsure by about that much, and those from the blank were mostly more negative than the measured ones. This layer's mean shift is negative from the blank and positive from the stack with no layer, so the calculation doesn't show which way it moves a threshold.", "threshold_shift_of_all_cells_V": {"mean": -0.052, "standard_error": 0.078, "cells": 125, "mean_from_the_stack_with_no_layer": 0.204}, "r2SCAN": {"vacuum_step_hafnia_less_silica_eV": 0.185, "slab_gap_eV": 2.033, "highest_filled_state_shares": {"Si": 0.0, "O": 0.94, "Hf": 0.05, "Sc": 0.0, "Mo": 0.0}, "lowest_empty_state_shares": {"Si": 0.02, "O": 0.42, "Hf": 0.0, "Sc": 0.02, "Mo": 0.55}, "threshold_shift_V": -1.725, "largest_force_left_eV_per_angstrom": 1.27, "dopants": {"Mo": {"effective_coordination_number": 4.07, "oxygen_bond_angstrom": 1.796, "share_of_its_oxygens_on_Si": 0.22, "share_of_its_oxygens_on_Hf": 0.22}, "Sc": {"effective_coordination_number": 4.64, "oxygen_bond_angstrom": 2.06, "share_of_its_oxygens_on_Si": 0.09, "share_of_its_oxygens_on_Hf": 0.82}}, "Si_O_Si_bridges": 45, "oxygens_on_one_Si": 6, "O_O_bonds": 0}, "structure_from_the_learned_potentials": {"cell_angstrom": [10.5, 10.5, 30.0], "elements": "Si O Si O O O O Si Si Si O Si Si O O O O O Si O O O Si Si O O Si O O Si Si O Si O O O O O Si O O Si O O O O O Si Si O O O O Si Si O O O O O O Si Si O O O O Si O Si O O O Hf Hf O Hf Hf O Hf Hf O O O O O O O O O Hf Hf Hf O O O O O O O Hf Hf Hf Hf O O O O Hf O O O Hf O O Hf O O O O O Hf O O O O O Hf O O O O Hf O Hf Hf Hf Hf O O O O O Hf Sc Sc O Sc O O O O O O O O Sc O O O Sc Sc Mo O Mo O O", "tags": "11111001000011011001110101010110000100111000010100101100000111001011101122211121121121111122211112121112121211111212221211212212111211111211122111111111111111111111111", "positions_angstrom": [[6.193, 6.0, 9.781], [8.784, 4.909, 15.946], [1.759, 4.301, 10.83], [3.479, 1.257, 12.389], [7.009, 0.357, 9.742], [4.228, 0.771, 6.264], [3.615, 0.023, 8.618], [9.989, 6.001, 10.312], [8.544, 1.323, 6.38], [1.654, 8.799, 6.884], [7.317, 7.693, 6.361], [6.32, 3.353, 6.416], [8.423, 3.519, 11.27], [7.337, 2.829, 10.311], [10.498, 6.438, 8.805], [6.834, 6.27, 11.219], [9.022, 4.694, 10.32], [3.289, 8.769, 6.715], [4.272, 9.977, 7.233], [4.773, 9.53, 10.779], [0.773, 0.738, 12.525], [7.714, 7.6, 13.387], [1.027, 1.058, 6.095], [5.975, 2.982, 9.476], [3.034, 5.487, 8.281], [4.839, 2.188, 10.335], [7.544, 6.204, 7.003], [9.253, 7.209, 11.106], [8.376, 9.32, 8.244], [4.919, 1.879, 11.952], [6.623, 3.618, 13.713], [3.107, 3.1, 7.39], [0.102, 6.146, 7.225], [7.594, 2.522, 5.831], [7.888, 10.376, 5.964], [9.47, 2.367, 11.675], [9.104, 5.886, 6.696], [1.35, 9.315, 8.426], [2.005, 1.459, 11.766], [9.622, 0.157, 10.342], [0.745, 5.498, 11.211], [2.081, 4.222, 7.925], [1.308, 1.248, 7.701], [0.946, 4.78, 6.918], [2.177, 1.953, 5.317], [1.739, 3.04, 11.784], [8.712, 1.345, 8.024], [6.316, 10.135, 10.991], [7.343, 9.203, 6.964], [6.665, 4.953, 6.423], [5.32, 3.182, 12.792], [1.139, 9.95, 5.837], [6.042, 0.706, 12.168], [3.405, 6.16, 9.69], [8.544, 0.18, 9.148], [5.803, 9.532, 7.356], [6.145, 2.661, 7.894], [0.892, 7.412, 6.575], [7.179, 6.339, 8.582], [7.798, 4.077, 12.65], [1.411, 3.766, 9.328], [9.761, 0.784, 11.873], [2.012, 0.276, 8.812], [4.918, 3.121, 5.579], [3.221, 5.014, 10.821], [10.025, 1.533, 5.735], [1.888, 0.824, 10.288], [7.793, 7.452, 11.79], [5.583, 4.544, 9.565], [3.613, 2.255, 6.09], [4.842, 6.916, 9.69], [7.202, 8.844, 11.24], [2.083, 9.589, 22.834], [9.089, 7.918, 23.965], [0.35, 5.481, 22.356], [7.359, 6.153, 20.42], [9.113, 2.477, 21.636], [8.667, 9.276, 14.49], [9.098, 4.492, 22.862], [2.999, 9.414, 17.514], [5.659, 7.346, 19.87], [7.34, 6.673, 24.092], [7.123, 10.205, 15.471], [7.336, 3.54, 21.223], [5.587, 1.525, 23.539], [1.76, 7.838, 18.157], [9.826, 6.635, 17.985], [3.527, 6.142, 15.426], [1.947, 1.99, 19.763], [9.116, 2.133, 16.74], [3.83, 0.19, 23.371], [7.331, 0.189, 23.383], [5.586, 7.926, 23.958], [3.885, 6.347, 20.386], [3.822, 3.628, 21.323], [0.921, 5.823, 16.188], [2.012, 4.094, 14.205], [3.842, 9.112, 24.675], [5.896, 9.566, 20.299], [9.09, 1.522, 23.555], [0.762, 0.233, 19.685], [0.113, 7.871, 16.382], [4.497, 0.384, 19.703], [3.85, 5.484, 22.355], [5.715, 5.632, 18.517], [2.088, 1.526, 23.537], [7.414, 8.199, 18.867], [2.078, 7.019, 22.158], [7.248, 1.679, 16.429], [3.889, 1.075, 21.538], [9.265, 1.296, 19.767], [6.97, 0.239, 17.995], [2.076, 2.628, 21.778], [5.6, 4.498, 22.852], [6.405, 3.311, 17.237], [0.329, 0.188, 23.382], [5.58, 7.018, 22.152], [3.839, 6.671, 24.095], [6.307, 4.9, 14.632], [0.335, 9.108, 24.683], [0.291, 6.176, 20.414], [7.834, 10.291, 19.745], [7.329, 9.11, 24.683], [2.063, 4.758, 18.616], [2.099, 4.496, 22.853], [0.34, 6.667, 24.101], [2.626, 9.842, 19.684], [7.354, 5.482, 22.354], [0.319, 3.535, 21.349], [2.001, 8.643, 15.794], [10.138, 9.967, 15.628], [5.588, 9.59, 22.823], [6.442, 8.804, 16.922], [9.955, 7.533, 14.601], [9.958, 4.55, 17.38], [9.078, 7.17, 19.777], [5.538, 2.628, 21.8], [2.086, 7.921, 23.963], [8.332, 8.123, 16.29], [2.685, 9.092, 12.797], [0.454, 0.984, 21.577], [9.092, 7.014, 22.157], [9.083, 9.585, 22.837], [2.067, 6.466, 19.527], [3.551, 8.099, 14.743], [7.851, 6.386, 15.11], [8.853, 10.47, 12.888], [0.239, 1.246, 16.247], [4.522, 9.214, 15.961], [1.13, 0.273, 17.692], [9.668, 9.164, 19.817], [3.715, 3.82, 16.572], [5.541, 2.167, 19.785], [3.795, 0.847, 17.842], [8.769, 4.232, 18.879], [4.53, 7.334, 12.676], [2.652, 2.828, 18.112], [7.038, 2.338, 14.576], [1.139, 3.166, 16.708], [7.412, 0.926, 21.502], [6.835, 4.016, 19.108], [5.413, 5.096, 16.554], [3.657, 8.339, 11.59], [2.579, 7.476, 10.332], [2.339, 4.77, 15.71], [6.144, 6.963, 16.128], [4.694, 8.472, 18.348]]}, "structure_after_r2SCAN": {"cell_angstrom": [10.5, 10.5, 30.0], "elements": "Si O Si O O O O Si Si Si O Si Si O O O O O Si O O O Si Si O O Si O O Si Si O Si O O O O O Si O O Si O O O O O Si Si O O O O Si Si O O O O O O Si Si O O O O Si O Si O O O Hf Hf O Hf Hf O Hf Hf O O O O O O O O O Hf Hf Hf O O O O O O O Hf Hf Hf Hf O O O O Hf O O O Hf O O Hf O O O O O Hf O O O O O Hf O O O O Hf O Hf Hf Hf Hf O O O O O Hf Sc Sc O Sc O O O O O O O O Sc O O O Sc Sc Mo O Mo O O", "tags": "11111001000011011001110101010110000100111000010100101100000111001011101122211121121121111122211112121112121211111212221211212212111211111211122111111111111111111111111", "positions_angstrom": [[6.211, 5.985, 9.796], [9.218, 4.811, 15.944], [1.786, 4.305, 10.838], [3.512, 1.285, 12.401], [7.023, 0.319, 9.762], [4.228, 0.771, 6.264], [3.615, 0.023, 8.618], [10.022, 5.99, 10.308], [8.544, 1.323, 6.38], [1.654, 8.799, 6.884], [7.317, 7.693, 6.361], [6.32, 3.353, 6.416], [8.496, 3.471, 11.218], [7.399, 2.8, 10.257], [10.498, 6.438, 8.805], [6.857, 6.233, 11.234], [9.086, 4.661, 10.286], [3.289, 8.769, 6.715], [4.272, 9.977, 7.233], [4.787, 9.491, 10.745], [0.822, 0.777, 12.522], [7.86, 7.512, 13.381], [1.027, 1.058, 6.095], [6.006, 2.968, 9.483], [3.034, 5.487, 8.281], [4.887, 2.169, 10.349], [7.544, 6.204, 7.003], [9.266, 7.197, 11.059], [8.376, 9.32, 8.244], [4.975, 1.847, 11.966], [6.8, 3.468, 13.705], [3.107, 3.1, 7.39], [0.102, 6.146, 7.225], [7.594, 2.522, 5.831], [7.888, 10.376, 5.964], [9.526, 2.3, 11.597], [9.104, 5.886, 6.696], [1.35, 9.315, 8.426], [2.049, 1.489, 11.757], [9.661, 0.111, 10.302], [0.777, 5.506, 11.213], [2.081, 4.222, 7.925], [1.308, 1.248, 7.701], [0.946, 4.78, 6.918], [2.177, 1.953, 5.317], [1.757, 3.069, 11.816], [8.712, 1.345, 8.024], [6.316, 10.072, 10.998], [7.343, 9.203, 6.964], [6.665, 4.953, 6.423], [5.457, 3.118, 12.807], [1.139, 9.95, 5.837], [6.058, 0.642, 12.174], [3.43, 6.153, 9.684], [8.544, 0.18, 9.148], [5.803, 9.532, 7.356], [6.145, 2.661, 7.894], [0.892, 7.412, 6.575], [7.179, 6.339, 8.582], [7.921, 4.004, 12.621], [1.431, 3.764, 9.334], [9.823, 0.727, 11.839], [2.012, 0.276, 8.812], [4.918, 3.121, 5.579], [3.253, 5.004, 10.809], [10.025, 1.533, 5.735], [1.908, 0.902, 10.26], [7.831, 7.412, 11.793], [5.617, 4.526, 9.583], [3.613, 2.255, 6.09], [4.866, 6.898, 9.691], [7.211, 8.793, 11.258], [2.525, 9.374, 22.73], [9.531, 7.702, 23.86], [0.792, 5.266, 22.252], [7.82, 5.95, 20.324], [9.553, 2.29, 21.573], [9.038, 9.058, 14.422], [9.54, 4.276, 22.758], [3.44, 9.203, 17.413], [6.081, 7.132, 19.829], [7.781, 6.457, 23.988], [7.554, 9.997, 15.449], [7.78, 3.342, 21.127], [6.029, 1.31, 23.435], [2.154, 7.715, 18.078], [10.311, 6.522, 17.867], [3.967, 5.84, 15.927], [2.354, 1.866, 19.659], [9.422, 1.742, 16.528], [4.272, -0.026, 23.267], [7.773, -0.026, 23.279], [6.028, 7.71, 23.854], [4.283, 6.104, 20.24], [4.269, 3.406, 21.229], [1.335, 5.646, 15.835], [2.907, 4.023, 14.136], [4.283, 8.896, 24.57], [6.39, 9.318, 20.276], [9.531, 1.306, 23.45], [1.155, 0.093, 19.57], [0.603, 7.599, 16.11], [4.995, 0.11, 19.624], [4.292, 5.269, 22.25], [6.188, 5.461, 18.474], [2.53, 1.31, 23.432], [7.86, 7.993, 18.776], [2.52, 6.803, 22.054], [7.538, 1.454, 16.348], [4.334, 0.845, 21.423], [9.699, 1.122, 19.632], [7.306, 0.051, 17.963], [2.531, 2.419, 21.688], [6.042, 4.283, 22.747], [6.845, 3.125, 17.219], [0.77, -0.028, 23.278], [6.022, 6.802, 22.048], [4.281, 6.455, 23.991], [6.564, 4.72, 14.668], [0.777, 8.892, 24.579], [0.732, 5.978, 20.302], [8.278, 10.116, 19.667], [7.771, 8.895, 24.579], [2.18, 4.679, 18.224], [2.54, 4.28, 22.749], [0.782, 6.451, 23.997], [3.026, 9.733, 19.535], [7.796, 5.266, 22.25], [0.76, 3.331, 21.266], [2.594, 8.26, 15.643], [10.646, 9.66, 15.493], [6.03, 9.375, 22.718], [6.902, 8.616, 16.905], [10.247, 7.318, 14.381], [10.478, 4.505, 17.36], [9.527, 7.002, 19.683], [5.978, 2.404, 21.701], [2.527, 7.706, 23.859], [8.716, 7.865, 16.177], [2.469, 9.277, 12.376], [0.9, 0.781, 21.464], [9.534, 6.799, 22.052], [9.525, 9.37, 22.733], [2.46, 6.246, 19.331], [4.378, 7.567, 14.994], [8.176, 6.162, 15.044], [8.98, 10.356, 12.853], [0.574, 1.035, 15.989], [5.01, 9.129, 15.991], [1.623, 0.343, 17.524], [10.114, 8.993, 19.71], [4.084, 3.454, 16.68], [6.023, 1.89, 19.721], [4.284, 0.626, 17.743], [9.29, 4.052, 18.802], [4.373, 7.437, 12.792], [2.969, 2.149, 17.82], [7.221, 2.153, 14.502], [1.468, 2.94, 16.416], [7.888, 0.743, 21.409], [7.345, 3.835, 19.037], [5.744, 4.864, 16.614], [3.577, 8.364, 11.54], [2.57, 7.446, 10.258], [2.726, 4.43, 15.783], [6.384, 6.838, 15.973], [5.097, 8.329, 18.354]]}, "run_times": ["melt and quench of 2 cells with the learned potential PET-MAD, 64 runs (167 atoms): 2,486 to 5,265 s each on 4 vCPUs (AMD EPYC, Intel Xeon).", "r²SCAN relaxation, 127 runs (167 atoms): 100 to 968 s each on 16 vCPUs (AMD EPYC, Intel Xeon).", "HSE06 single point, 4 runs (167 atoms): 435 to 449 s each on 16 vCPUs (AMD EPYC)."]}